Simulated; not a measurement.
{"formula": "Pb2ZrTiO6", "space_group": "P4mm", "property": "effective masses", "method": {"name": "r²SCAN without spin–orbit coupling or phonons, as the bare bands' conductivity masses, averaged over each edge's carriers at 300 K", "program": "The DFT code and BoltzTraP2 26.3.1", "known_error": "Without spin–orbit coupling, masses in compounds of Tl, Pb, Bi, Po or At can be far off, and in our tests on two lead chalcogenides were about four times the measured ones or more."}, "notes": ["A carrier's mass is the harmonic mean over directions.", "The distance to the next band is the least at one k-point, among the states within 0.1 eV of the edge.", "Spin–orbit coupling on its heavy atoms can change the masses markedly.", "Values are capped at 50 mₑ. A heavier mass is only rough, and the interpolation's noise can make it far too light.", "The remaining notes are on the crystal's structure and ground state.", "The gap in r²SCAN is typically 20 to 30% too narrow, by our tests.", "With spin–orbit coupling a gap in r²SCAN is usually too narrow, so it needn't be nearer the real one than the gap without."], "structure": {"cell": {"a": 5.646, "c": 4.325}, "sites": [["Pb", "2c", 0.5, 0, 0], ["Zr", "1a", 0, 0, 0.4384], ["Ti", "1b", 0.5, 0.5, 0.4485], ["O", "1a", 0, 0, 0.8946], ["O", "1b", 0.5, 0.5, 0.8513], ["O", "4d", 0.2583, 0.2583, 0.3535]], "relaxed_in": "r²SCAN", "starting_structure": "a calculated one from the Materials Project"}, "values": {"electron_mass_mₑ": 1.1, "electron_masses_by_direction_mₑ": {"in the ab plane": 0.75, "along c": "over 50"}, "electron_density_of_states_mass_mₑ": 3.2, "effective_density_of_conduction_states_at_300_K_per_cm3": 1.4e+20, "conduction_bottom_at": "Z", "distance_to_the_next_conduction_band_eV": 0.11, "hole_mass_mₑ": 0.61, "hole_masses_by_direction_mₑ": {"in the ab plane": 0.49, "along c": 1.2}, "hole_density_of_states_mass_mₑ": 1.0, "effective_density_of_valence_states_at_300_K_per_cm3": 2.7e+19, "valence_top_at": "M", "distance_to_the_next_valence_band_eV": 0.0}, "ground_state": {"method": "r²SCAN", "program": "dft", "energy_above_hull_meV_per_atom": 21, "magnetic_order": "none"}, "notes_on_the_results": {"notes": ["Electrons, whose edge lies at Z: 0.75 mₑ in the ab plane and 140 along c, with a harmonic mean of 1.13. Their density-of-states mass, with all bands and valleys, is 3.21 mₑ. At the edge's own wavevector, the next band lies 0.11 eV higher. Among the states within 0.1 eV of the edge, that vertical distance is no smaller.", "Two bands meet at the valence top."]}, "run_times": {"this_property": ["r²SCAN single point with band energies, 2 runs (10 atoms, 72 k-points): 9 s (bands at 48 k-points) and 13 s (bands at 71 k-points) on 4 vCPUs (AMD EPYC).", "r²SCAN single point with band energies, 4 runs (10 atoms, 72 k-points): from 12 s (bands at 195 k-points) to 13 s (bands at 320 k-points) on 16 vCPUs (AMD EPYC), summing to 51 s.", "BoltzTraP2, band interpolation and Boltzmann transport (10 atoms, 4 bands, 520 irreducible k-points): 17 s on 4 vCPUs (Intel Xeon).", "Together these used 16 vCPU-minutes."]}}